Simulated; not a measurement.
{"material": "amorphous Ga₂₉Sn₂₈In₂₂Zn₂₁ oxide", "nominal_atomic_percent": {"Ga": 11.44, "In": 8.68, "O": 60.55, "Sn": 11.05, "Zn": 8.28}, "how_its_cells_were_made": "The learned potential PET-MAD-S 1.6 cooled 6 melts of about 99 atoms (starting temperature 3300 to 4000 K) at 75 to 220 K/ps, with its pressure corrected to DFT's, to 45% of their starting temperature, and then to 300 K in a few ps. VASP, in r²SCAN+rVV10 without spin, then relaxed each glass's atoms and volume at 0 K. Springs kept the hot anions from pairing. So fast a quench leaves more disorder than a real glass has, and the composition may really crystallise or unmix.", "cell": "Number 5 of 6. One cell's values scatter about the glass's.", "atoms_in_the_cell": {"Ga": 12, "In": 8, "O": 60, "Sn": 11, "Zn": 8}, "structure": {"method": "A learned potential's quench, last relaxed in r²SCAN+rVV10 by our DFT code.", "cubic_cell_side_angstrom": 10.719, "positions_angstrom": {"Ga": [[2.53, 10.6, 0.77], [0.63, 7.1, 3.82], [3.09, 2.86, 0.91], [7.9, 10.48, 1.71], [6.49, 7.58, 4.62], [4.51, 9.44, 9.41], [6.99, 5.96, 7.45], [1.61, 4.34, 3.36], [6.14, 2.87, 6.34], [3.02, 1.36, 3.84], [10.63, 8.5, 1.21], [2.32, 5.79, 0.4]], "In": [[9.34, 5.24, 5.27], [9.89, 8.21, 6.73], [3.68, 4.42, 8.35], [8.4, 3.59, 0.18], [1.42, 8.58, 9.21], [8.37, 0.3, 5.37], [9.94, 6.09, 9.88], [6.07, 1.89, 10.2]], "O": [[5.02, 7.69, 3.41], [2.1, 2.94, 4.48], [10.27, 1.55, 4.29], [0.17, 6.71, 5.52], [3.98, 9.48, 0.88], [8.26, 3.55, 4.84], [2.96, 5.76, 6.9], [5.27, 5.86, 8.47], [6.66, 1.06, 6.33], [5.58, 3.23, 4.59], [4.7, 0.55, 4.23], [9.13, 5.35, 1.0], [2.16, 4.3, 1.58], [8.4, 6.71, 6.41], [3.66, 0.28, 6.8], [5.5, 8.91, 7.66], [4.0, 6.44, 0.61], [7.23, 3.38, 2.37], [10.68, 4.04, 6.55], [1.98, 0.38, 2.61], [0.94, 7.02, 0.27], [6.37, 0.86, 1.31], [3.99, 2.76, 10.0], [3.34, 7.97, 8.87], [9.85, 4.06, 9.34], [4.04, 2.28, 2.38], [5.88, 8.46, 10.26], [0.69, 9.49, 7.49], [10.71, 1.2, 9.54], [8.22, 10.37, 10.44], [0.97, 9.64, 0.28], [9.55, 2.3, 1.35], [1.51, 8.7, 3.64], [7.64, 6.31, 3.8], [7.92, 2.1, 9.12], [2.84, 10.49, 9.48], [9.8, 9.56, 5.04], [3.63, 8.57, 5.75], [4.66, 2.84, 7.45], [9.14, 7.92, 0.18], [2.02, 4.7, 9.6], [10.46, 4.41, 3.52], [2.14, 6.09, 3.6], [5.28, 0.43, 9.05], [1.89, 2.42, 7.73], [7.8, 0.92, 3.42], [7.26, 4.14, 7.14], [6.83, 9.31, 5.12], [7.23, 8.77, 2.06], [0.19, 6.98, 8.28], [10.01, 7.49, 2.65], [1.66, 0.51, 5.21], [7.85, 6.64, 9.03], [8.56, 9.49, 7.95], [6.45, 6.38, 1.25], [6.45, 3.89, 10.41], [5.77, 6.54, 6.0], [1.86, 1.64, 0.42], [9.59, 1.46, 6.9], [9.89, 10.22, 2.06]], "Sn": [[0.73, 2.22, 5.99], [5.93, 1.83, 3.06], [9.1, 2.81, 3.2], [0.41, 10.41, 3.75], [5.3, 10.22, 6.03], [3.54, 1.37, 8.43], [8.22, 6.89, 1.9], [7.7, 8.57, 9.56], [9.1, 0.56, 8.74], [5.21, 7.99, 1.43], [4.29, 7.27, 7.22]], "Zn": [[1.07, 5.67, 7.07], [6.71, 4.6, 3.85], [2.2, 9.77, 6.41], [3.24, 7.7, 4.05], [8.93, 3.34, 7.72], [0.01, 0.9, 0.73], [0.83, 3.0, 9.38], [5.63, 5.6, 10.41]]}}, "density": {"method": "The volume that VASP's r²SCAN+rVV10 gave after the learned potential's quench.", "known_error": "It was 4% from the measured density (root mean square) in 45 oxide glasses and dense films.", "g_per_cm3": 6.13}, "thermal_conductivity": {"method": "Calculated by the harmonic theory of Allen and Feldman, in r²SCAN+rVV10 without spin, by our plane-wave PAW DFT code. That relaxed the cell's atoms again at its volume, to 0.003 eV/Å, and found its force constants by perturbation theory, at 500 eV and Γ. They were interpolated to 4×4×4 wavevectors, with the long-ranged forces of the Born charges. A mode's diffusivity sums its couplings to the others by the heat flux, and we gave that sum's delta function a Gaussian's standard deviation of 1.1 meV, which is four spacings of the lower half of the modes. The modes have Bose–Einstein statistics, and the structure is frozen at every temperature. Anharmonicity, the long free paths of sound waves, any electrons' heat and a film's interfaces are left out.", "known_error": "It usually reads low, and it failed its check on films. For about 55 bulk oxide glasses at room temperature, it gave a median 0.8 of the measured value, and 0.65 to 1.1 for eight in ten. About a quarter of those were measured as diffusivities, which we multiplied by our own heat capacities. For 19 oxide and nitride films the median was 0.8 too, but that range was 0.5 to 1.6, and it predicted the changes between one laboratory's films no better than assuming none. In–Zn and In–Ga–Zn oxides read 0.45 to 0.75, and no oxide of Hf or Zr could be checked. Other temperatures are nearly unchecked, and the cold values can be much lower still, as Si₃N₄'s was at 100 K.", "at_300_k_w_per_m_k": 0.792, "along_x_y_and_z_at_300_k_w_per_m_k": [0.815, 0.811, 0.751], "by_temperature_w_per_m_k": {"100 K": 0.438, "150 K": 0.581, "200 K": 0.678, "250 K": 0.746, "300 K": 0.792, "400 K": 0.85, "500 K": 0.881, "600 K": 0.9}}, "dielectric_response": {"method": "Perturbation theory in r²SCAN+rVV10 by our DFT code, on a shifted 2×2×2 mesh, with the ions' part from the harmonic modes at Γ. One soft mode can dominate that part in a cell.", "known_error": "These weren't themselves checked against measurements. In 356 oxide cells both constants were a median 2% above those of a method in VASP, whose static constant erred by about 25% against measured oxides. That one was 1.6 to 1.8 times too high for five of nine films with much La or Zr, and only 0.4 to 0.6 of the four highest measured constants, those of Nb₂O₅, SrTa₂O₆, LaLuO₃ and a bismuth borate.", "electronic_dielectric_constant": 4.07, "static_dielectric_constant": 13.0, "mean_born_charges_e": {"Ga": 3.05, "In": 3.22, "O": -2.06, "Sn": 3.99, "Zn": 2.18}}, "notes_on_the_results": {"remarks": ["1 of the 6 melts showed Bragg peaks at first, and ended amorphous only when cooled again, faster."]}, "run_times": ["r²SCAN+rVV10 relaxation, perturbation theory with a field and Allen–Feldman sums in our DFT code (99 atoms): 653 s on 16 vCPUs (AMD EPYC)."]}